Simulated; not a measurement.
{"formula": "CaBiO3", "space_group": "R3", "property": "Seebeck coefficient against doping and temperature", "of": {"carriers": "electrons"}, "method": {"name": "Boltzmann equation at a constant relaxation time, on r²SCAN's bands with spin–orbit coupling", "program": "The DFT code and BoltzTraP2 26.3.1", "known_error": "In our only tests with gaps over 1 eV in r²SCAN, on three oxides and TiCoSb, whose gaps reach 2.2 eV, it fell short of all 14 measured coefficients, typically by a third."}, "notes": ["BoltzTraP2 interpolated the bands from 321 k-points that symmetry leaves distinct, and misses further points near the edges by about 1 meV.", "Each mass is that of one parabolic band with as many electrons and the same conductivity or Seebeck coefficient. Those are of the electrons alone, and count the undoped crystal's own among them.", "The values without an axis are for grains of all orientations side by side.", "While one sign of carrier conducts, the coefficient depends on how the relaxation time changes with energy, and not on its length. The second set of values has scattering in proportion to the density of states, which in doped crystals missed measurements by more, nearly always falling short, and sometimes had the wrong sign.", "The highest power factor is sought among the dopings of 10¹⁷ to 10²¹ per cm³ that give the coefficient the carriers' own sign, and leave the Fermi level within 0.5 eV of the gap.", "Doping only moves the Fermi level in the static crystal's bands, which is crude at 10²¹ per cm³. Phonon drag and polarons are left out, and whether the crystal can be so doped or so heated isn't calculated.", "The remaining notes are on the crystal's structure and ground state.", "The gap in r²SCAN is typically 20 to 30% too narrow, by our tests."], "caution": "Some of these results are doubtful; see the notes after them.", "values": {"net_doping_per_cm3": [1e+18, 1e+19, 1e+20, 1e+21], "seebeck_coefficient_microvolt_per_K": {"300 K": [-546, -349, -165, -48], "600 K": [-638, -440, -248, -92], "900 K": [-577, -493, -300, -126]}, "seebeck_coefficient_with_scattering_by_density_of_states_microvolt_per_K": {"300 K": [-496, -300, -122, -12], "600 K": [-581, -383, -192, -37], "900 K": [-591, -432, -238, -66]}, "seebeck_coefficient_by_axis_microvolt_per_K": {"a": {"300 K": [-547, -350, -166, -49], "600 K": [-640, -442, -250, -94], "900 K": [-610, -496, -302, -127]}, "c": {"300 K": [-544, -348, -163, -45], "600 K": [-634, -437, -244, -88], "900 K": [-511, -488, -296, -122]}}, "conductivity_over_relaxation_time_1e18_per_ohm_m_s": {"300 K": [0.04, 0.4, 3.9, 32], "600 K": [0.037, 0.37, 3.6, 30], "900 K": [0.043, 0.33, 3.2, 28]}, "conductivity_over_relaxation_time_by_axis_1e18_per_ohm_m_s": {"a": {"300 K": [0.04, 0.4, 3.9, 33], "600 K": [0.037, 0.37, 3.7, 31], "900 K": [0.042, 0.34, 3.3, 29]}, "c": {"300 K": [0.04, 0.4, 3.9, 31], "600 K": [0.036, 0.36, 3.5, 28], "900 K": [0.043, 0.32, 3.1, 26]}}, "undoped_seebeck_coefficient_microvolt_per_K": {"600 K": -428, "900 K": -312}, "undoped_seebeck_coefficient_with_scattering_by_density_of_states_microvolt_per_K": {"600 K": -865, "900 K": -568}, "undoped_seebeck_coefficient_by_axis_microvolt_per_K": {"a": {"600 K": -582, "900 K": -429}, "c": {"600 K": -181, "900 K": -123}}, "undoped_conductivity_over_relaxation_time_1e18_per_ohm_m_s": {"600 K": 0.00039, "900 K": 0.023}, "undoped_conductivity_over_relaxation_time_by_axis_1e18_per_ohm_m_s": {"a": {"600 K": 0.00036, "900 K": 0.021}, "c": {"600 K": 0.00045, "900 K": 0.026}}, "undoped_carriers_of_each_sign_per_cm3": {"600 K": 7700000000000000.0, "900 K": 5.1e+17}, "fermi_level_above_the_conduction_band_bottom_eV": {"300 K": [-0.1, -0.04, 0.04, 0.21], "600 K": [-0.26, -0.14, -0.01, 0.2], "900 K": [-0.42, -0.26, -0.07, 0.17]}, "conductivity_mass_in_electron_masses": {"300 K": [0.71, 0.71, 0.72, 0.87], "600 K": [0.77, 0.77, 0.78, 0.93], "900 K": [0.86, 0.86, 0.87, 1.0]}, "seebeck_mass_in_electron_masses": {"300 K": [1.5, 1.5, 1.5, 1.6], "600 K": [1.5, 1.5, 1.5, 1.6], "900 K": [1.6, 1.6, 1.6, 1.6]}, "highest_power_factor_over_relaxation_time_1e10_W_per_m_K2_s": {"300 K": 11, "600 K": 29, "900 K": 45}, "doping_at_that_power_factor_per_cm3": {"300 K": 1e+20, "600 K": 4e+20, "900 K": 6e+20}, "seebeck_coefficient_at_that_power_factor_microvolt_per_K": {"300 K": -138, "600 K": -143, "900 K": -157}, "gap_of_these_bands_eV": 1.12}, "structure": {"cell": {"a": 5.818, "c": 15.287}, "sites": [["Ca", "3a", 0, 0, 0], ["Ca", "3a", 0, 0, 0.494], ["Bi", "3a", 0, 0, 0.2181], ["Bi", "3a", 0, 0, 0.7081], ["O", "9b", 0.0443, 0.7081, 0.7734], ["O", "9b", 0.0612, 0.3761, 0.2813]], "relaxed_in": "r²SCAN", "starting_structure": "a calculated one from the Alexandria database"}, "ground_state": {"method": "r²SCAN", "program": "dft", "energy_above_hull_meV_per_atom": 20, "magnetic_order": "none"}, "notes_on_the_results": {"notes": ["The undoped crystal's own electrons and holes change the coefficient by 10 μV/K or more up to 10¹⁸ per cm³ at 900 K, and the second set's often at heavier doping and lower temperature too. Those values hang on the gap, and on giving electrons and holes the same relaxation time. r²SCAN usually makes a gap too narrow. HSE06 gives these bands a gap of 1.66 eV.", "The bands have a gap of 1.12 eV, against a gap of 1.18 eV without spin–orbit coupling.", "Within 0.3 eV of their bottom, the conduction bands have minima at the zone-boundary point k = (0.5, 0, 0.5) (3 valleys) and at the zone-boundary point k = (0, 0, 1.5) (one valley, 0.27 eV higher). Here k is in the reciprocal axes of the conventional cell. Valleys with a barrier of under 15 meV between them count as one.", "The undoped values hang on the gap, and the coefficient above all on the assumption that electrons and holes have the same relaxation time. At 600 K they hold only for a perfect crystal, since a real one's defects can outnumber so few carriers. At 600 K the coefficient can be tens of μV/K off, since the sums count no state over 18 kT from the Fermi level. At 300 K the gap is too wide for the sums to give them.", "The remaining notes are on the crystal's structure and ground state.", "The crystal lies 20 meV per atom above another structure of this formula, one from OQMD in space group R3 too but with its atoms arranged differently."]}, "run_times": {"this_property": ["r²SCAN+SOC single point with band energies, 3 runs (10 atoms, 4×4×4 k-mesh): from 16 s (bands at 56 k-points) to 41 s (bands at 261 k-points) on 16 vCPUs (AMD EPYC), summing to 73 s.", "BoltzTraP2, band interpolation and Boltzmann transport (10 atoms, 4 bands, 321 irreducible k-points): 5 s on 4 vCPUs (Intel Xeon).", "BoltzTraP2, band interpolation and search for valleys (10 atoms, 4 bands, 321 irreducible k-points): 4 s on 4 vCPUs (Intel Xeon).", "Together these used 20 vCPU-minutes."]}}